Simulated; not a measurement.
{"formula": "CeGdS3", "space_group": "Pnma", "property": "relaxed structure and formation energy", "method": {"name": "r²SCAN", "program": "dft", "known_error": "On compounds other than oxides and halides in our tests, it missed measured formation enthalpies by 0.06 eV per atom and volumes by 1.6% on average."}, "notes": ["A learned potential took the relaxation's first steps, and DFT finished it. No distortion of lower symmetry was looked for, except any that an order of spins or orbitals brings, so the crystal may be unstable against one.", "The hull is built from a list of measured and predicted phases of these elements, in the same method. Most of those were relaxed by a learned potential and then loosely by DFT, which in a few left the potential's cell as it was.", "A label such as S1 counts that element's sites, in the structure's order.", "r²SCAN leaves the 4f electron of trivalent Ce at the Fermi level, which can make an insulator a metal. A partly filled 4f shell has several states in r²SCAN, and a calculation can end in one that is up to 0.1 eV per atom above the lowest.", "Beside the open 4f shell of trivalent Ce, Eu or Yb, the gap in r²SCAN usually opens at the 4f levels, and was 4 to 8 times too narrow in our tests on five oxides.", "r²SCAN can choose the wrong magnetic order, or give one to a crystal that really has none.", "The moment on Ce is the spin alone, without the orbital moment, which opposes the spin and is usually larger."], "caution": "Some of these results are doubtful; see the notes after them.", "values": {"formation_energy_eV_per_atom": -2.398, "energy_above_hull_meV_per_atom": 0, "cohesive_energy_eV_per_atom": 5.77, "band_gap_eV": 0.23, "gap_is_direct": false, "least_direct_gap_eV": 0.29, "density_g_per_cm3": 5.61, "volume_Å3_per_atom": 23.29, "magnetic_order": "ferrimagnetic", "kind_of_order_is_decided_in_this_method": false, "net_moment_μB_per_formula_unit": 1.0, "dimensions_of_bonding": 3, "is_polar": false, "nearest_neighbours_Å": {"Gd–S": 2.77, "Ce–S": 2.84}, "neighbours": {"Ce": "8 S at 2.84 to 3.14 Å", "Gd": "7 S at 2.77 to 2.95 Å", "S1": "3 Gd (2 at 2.77 and 1 at 2.94 Å) and 2 Ce at 3.14 Å", "S2": "1 Gd at 2.83 Å and 4 Ce (2 at 2.84 and 2 at 2.98 Å)", "S3": "3 Gd (2 at 2.82 and 1 at 2.95 Å) and 2 Ce at 2.95 Å"}, "shortest_distances_of_other_pairs_Å": {"Ce–Gd": 3.92}, "lowest_mixture_of_other_formulas": [{"formula": "Ce2S3", "space_group": "Pnma", "share_of_atoms": 0.5, "formation_energy_eV_per_atom": -2.422, "structure_is_from": "the Materials Project"}, {"formula": "Gd2S3", "space_group": "Pnma", "share_of_atoms": 0.5, "formation_energy_eV_per_atom": -2.356, "structure_is_from": "the Materials Project"}], "energy_above_that_mixture_meV_per_atom": -9}, "structure": {"cell": {"a": 7.455, "b": 4.034, "c": 15.486}, "sites": [["Ce", "4c", 0.1423, 0.25, 0.202], ["Gd", "4c", 0.2676, 0.25, 0.9564], ["S", "4c", 0.012, 0.25, 0.3945], ["S", "4c", 0.1498, 0.25, 0.7829], ["S", "4c", 0.3734, 0.25, 0.5636]], "relaxed_in": "r²SCAN", "before_relaxation": {"source": "a guess, made by putting other elements into another crystal's structure, and relaxing or resizing it with learned potentials", "space_group": "Pnma", "cell": {"a": 7.457, "b": 4.026, "c": 15.379}, "sites": [["Ce", "4c", 0.1386, 0.25, 0.2027], ["Gd", "4c", 0.2678, 0.25, 0.9559], ["S", "4c", 0.0115, 0.25, 0.3943], ["S", "4c", 0.1519, 0.25, 0.7818], ["S", "4c", 0.3735, 0.25, 0.564]]}}, "notes_on_the_results": {"notes": ["Through its 8 S, Ce shares faces with 4 Ce and 1 Gd, edges with 4 Gd, and corners with 4 Ce and 5 Gd. Through its 7 S, Gd shares a face with 1 Ce, edges with 4 Ce and 6 Gd, and corners with 5 Ce.", "The formation energy is relative to fcc Ce, ferromagnetic hcp Gd and orthorhombic S₈.", "Learned potentials relaxed some other structures of this formula and put them higher, and DFT didn't calculate them, so one may still be lower. The nearest are in space groups P2_1/m and Cmcm, and are estimated to lie about 10 and 20 meV per atom higher.", "The relaxed crystal is itself among the listed phases, one built by analogy with a form of CeDyS₃.", "The magnetic order is undecided, since the lowest states are too close to rank with confidence.", "A distortion to a lower symmetry shifts atoms by up to 0.02 Å, which is averaged out in the structure that is given. Before that averaging, Ce has 8 S at 2.82 to 3.14 Å.", "The band gap runs from the top of the valence bands at Γ in the majority spin to the bottom of the conduction bands at Γ in the other. The least direct gap within one spin lies at Γ."]}, "run_times": {"relaxation_and_ground_state": ["The learned potential PET-OMat, first guess at the structure, which DFT may not use (20 atoms): 10 s on 4 vCPUs (AMD EPYC).", "r²SCAN single point (20 atoms, 24 k-points, spin-polarised): 5.1 min on 4 vCPUs (Intel Xeon).", "r²SCAN single point, 61 runs (spin-polarised): from 44 s to 25 min (both of those: 20 atoms, 80 k-points, light settings) on 16 vCPUs, summing to 7.0 h.", "r²SCAN single point (40 atoms, 108 k-points, spin-polarised): 33 min on 32 vCPUs (Intel Xeon).", "r²SCAN relaxation, 5 runs (spin-polarised): from 4.2 min (20 atoms, 80 k-points, 4 steps) to 2.2 h (40 atoms, 108 k-points, 2 steps) on 16 vCPUs, summing to 4.0 h.", "r²SCAN relaxation, 4 runs (40 atoms, spin-polarised): from 65 min (24 k-points, 9 steps) to 2.0 h (108 k-points, 2 steps) on 32 vCPUs (Intel Xeon), summing to 6.2 h.", "r²SCAN single point, with its SCF unconverged, 3 runs (spin-polarised): from 5.0 min (20 atoms, 80 k-points, light settings) to 10 min (40 atoms, 108 k-points) on 16 vCPUs (AMD EPYC), summing to 21 min.", "r²SCAN single point, stopped by an error (20 atoms, 80 k-points, spin-polarised, light settings): 3.1 min on 16 vCPUs (AMD EPYC).", "r²SCAN relaxation, with its SCF unconverged, 4 runs (40 atoms, spin-polarised): from 5.7 min (24 k-points) to 61 min (108 k-points) on 16 vCPUs, summing to 2.0 h.", "r²SCAN single point with band energies, 2 runs (20 atoms, 84 k-points, spin-polarised): 14 min (bands at 15 k-points) and 16 min (bands at 122 k-points) on 16 vCPUs (Intel Xeon).", "Together these used 438 vCPU-hours."]}}